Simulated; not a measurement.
{"formula": "Hf2Sb2S7", "space_group": "Imm2", "property": "electronic permittivity and Born charges", "method": {"name": "HSE06 perturbation theory, with the ions held, on the structure from r²SCAN+rVV10", "program": "dft", "known_error": "In our tests of HSE06 on 19 crystals without moments, the electronic permittivity was typically 2% from the measured one, and at worst 35% too low."}, "notes": ["The indices and the reflectance, at normal incidence, hold well below the gap and above the vibrations, and the polarisability is by Clausius and Mossotti's relation. A single permittivity is a mean over directions, and the single index and the reflectance follow from the mean electronic permittivity. The principal indices are listed lowest first, and the birefringence is their spread.", "Tensors have x along a and y in the plane of a and b, and a Born tensor is that of the atom at its site's listed position, with a row for each direction of the field. An element's sites are numbered in the structure's order.", "The values leave out spin–orbit coupling.", "The remaining notes are on the crystal's structure and ground state.", "The gap in r²SCAN+rVV10 is typically 20 to 30% too narrow, by our tests."], "caution": "Some of these results are doubtful; see the notes after them.", "values": {"electronic_permittivity": 7.77, "refractive_index": 2.79, "principal_refractive_indices": [2.345, 2.777, 3.177], "birefringence": 0.832, "reflectance_below_the_gap": 0.223, "electronic_polarisability_Å3_per_formula_unit": 46.3, "electronic_permittivity_tensor": [[7.71, 0, 0], [0, 10.1, 0], [0, 0, 5.5]], "born_charges_e": [{"site": "Hf1", "mean": 4.13, "tensor": [[3.64, 0, 0], [0, 5.58, 0], [0, 0, 3.15]]}, {"site": "Hf2", "mean": 3.86, "tensor": [[5.8, 0, 0], [0, 2.68, 0], [0, 0, 3.12]]}, {"site": "Sb", "mean": 3.57, "tensor": [[3.08, 0, 0], [0, 6.22, -0.91], [0, -1.78, 1.42]]}, {"site": "S1", "mean": -3.0, "tensor": [[-2.68, 0, 0], [0, -4.49, 0], [0, 0, -1.83]]}, {"site": "S2", "mean": -2.39, "tensor": [[-2.49, 0, 0], [0, -2.19, 0.08], [0, 0.04, -2.47]]}, {"site": "S3", "mean": -1.27, "tensor": [[-1.76, 0, 0], [0, -1.64, -0.43], [0, -0.26, -0.42]]}, {"site": "S4", "mean": -2.41, "tensor": [[-2.2, 0, 0], [0, -4.28, -0.21], [0, 0.72, -0.75]]}]}, "structure": {"cell": {"a": 3.657, "b": 13.549, "c": 11.287}, "sites": [["Hf", "2a", 0, 0, 0], ["Hf", "2b", 0, 0.5, 0.2073], ["Sb", "4d", 0, 0.2152, 0.4946], ["S", "2a", 0, 0, 0.5453], ["S", "4d", 0, 0.1114, 0.8259], ["S", "4d", 0, 0.3078, 0.1411], ["S", "4d", 0, 0.3897, 0.5859]], "relaxed_in": "r²SCAN+rVV10", "starting_structure": "a calculated one from the Alexandria database"}, "ground_state": {"method": "r²SCAN+rVV10", "program": "dft", "energy_above_hull_meV_per_atom": 116, "magnetic_order": "none"}, "notes_on_the_results": {"notes": ["Those differ slightly, which adds to the error of any difference between the runs, and can by itself fail a check.", "The field's first k-mesh was too coarse, so HSE06's response is from a finer one.", "Where the gap without exact exchange is narrow or closed, as it is here, HSE06's electronic permittivity can be far off.", "The structure's stability wasn't tested in HSE06. In r²SCAN+rVV10 a vibration at Γ is imaginary, at 50i cm⁻¹.", "The remaining notes are on the crystal's structure and ground state.", "The crystal's relaxation moved far from the starting structure."]}, "run_times": {"this_property": ["HSE06 single point (11 atoms, 40 k-points): 26 s on 16 vCPUs (Intel Xeon).", "HSE06 DFPT permittivity and Born charges with their ground state (11 atoms, 40 k-points): 2.9 h on 32 vCPUs (Intel Xeon).", "r²SCAN DFPT permittivity and Born charges with their ground state (11 atoms, 40 k-points): 93 s on 16 vCPUs (Intel Xeon).", "r²SCAN DFPT permittivity and Born charges with their ground state (11 atoms, 81 k-points, further k-points of its own for the field's response): 86 s on 16 vCPUs (Intel Xeon).", "HSE06 DFPT permittivity and Born charges with their ground state (11 atoms, 144 k-points, further k-points of its own for the field's response): 6.9 min on 32 vCPUs (Intel Xeon).", "Together these used 97 vCPU-hours."]}}